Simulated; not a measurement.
{"material": "amorphous Hf₅₃Zr₄₇ oxynitride with 25% N", "nominal_atomic_percent": {"Hf": 19.08, "N": 16.0, "O": 48.0, "Zr": 16.92}, "how_its_cells_were_made": "The learned potential PET-MAD-S 1.6 cooled 6 melts of about 100 atoms (starting temperature 4300 to 4500 K) at 95 to 290 K/ps, with its pressure corrected to DFT's, to 45% of their starting temperature, and then to 300 K in a few ps. VASP, in r²SCAN+rVV10 without spin, then relaxed each glass's atoms and volume at 0 K. Springs kept the hot anions from pairing. So fast a quench leaves more disorder than a real glass has, and the composition may really crystallise or unmix.", "cells": 6, "density": {"method": "The volume that VASP's r²SCAN+rVV10 gave after the learned potential's quench.", "known_error": "It was 4% from the measured density (root mean square) in 45 oxide glasses and dense films.", "g_per_cm3": 7.77}, "thermal_conductivity": {"method": "Calculated by the harmonic theory of Allen and Feldman, in r²SCAN+rVV10 without spin, by our plane-wave PAW DFT code. That relaxed each cell's atoms again at its volume, to 0.003 eV/Å, and found its force constants by perturbation theory, at 500 eV and Γ. They were interpolated to 4×4×4 wavevectors, with the long-ranged forces of the Born charges. A mode's diffusivity sums its couplings to the others by the heat flux, and we gave that sum's delta function a Gaussian's standard deviation of 1.1 meV, which is four spacings of the lower half of the modes. The modes have Bose–Einstein statistics, and the structure is frozen at every temperature. Anharmonicity, the long free paths of sound waves, any electrons' heat and a film's interfaces are left out.", "known_error": "It usually reads low, and it failed its check on films. For about 55 bulk oxide glasses at room temperature, it gave a median 0.8 of the measured value, and 0.65 to 1.1 for eight in ten. About a quarter of those were measured as diffusivities, which we multiplied by our own heat capacities. For 19 oxide and nitride films the median was 0.8 too, but that range was 0.5 to 1.6, and it predicted the changes between one laboratory's films no better than assuming none. In–Zn and In–Ga–Zn oxides read 0.45 to 0.75, and no oxide of Hf or Zr could be checked. Other temperatures are nearly unchecked, and the cold values can be much lower still, as Si₃N₄'s was at 100 K.", "numerical_tests": "In tests on three to fourteen oxide cells each, other k-points, a higher cutoff or HSE06 moved the value at 300 K by under 2%. Twice the atoms moved Al₂O₃'s by 2%, and SiO₂'s by −1 ± 8%. VASP's force constants, with our own sum, agreed within 3% in two cells.", "cautions": ["Some of these results are doubtful; see the notes after them."], "at_300_k_w_per_m_k": 0.874, "its_standard_error_over_the_cells": 0.01, "by_cell_at_300_k_w_per_m_k": {"1": 0.86, "2": 0.909, "3": 0.903, "4": 0.848, "5": 0.873, "6": 0.849}, "thermal_diffusivity_at_300_k_mm2_per_s": 0.353, "by_temperature_w_per_m_k": {"100 K": 0.426, "150 K": 0.594, "200 K": 0.719, "250 K": 0.81, "300 K": 0.874, "400 K": 0.954, "500 K": 0.998, "600 K": 1.02}, "notes_on_the_results": {"cautions": ["In cells 1 and 5, some interpolated modes away from Γ are imaginary, and are left out."]}}, "minimum_thermal_conductivity": {"method": "Cahill and Pohl's formula, for comparison, with the speeds of sound from Voigt's averages of VASP's r²SCAN+rVV10 elastic constants. For those a learned potential proposed how the ions follow a strain.", "known_error": "For about 75 oxides and nitrides, the value at 300 K was a median 1.0 times the measured one, and 0.7 to 1.6 for eight in ten. Such cells' Young's moduli average about a fifth under the measured ones, so the speeds are probably a tenth low.", "longitudinal_and_transverse_speeds_km_per_s": [5.07, 2.63], "at_300_k_w_per_m_k": 0.94, "at_high_temperature_w_per_m_k": 1.1}, "thermodynamics": {"method": "Our harmonic sums over the same r²SCAN+rVV10 modes of our DFT code, at constant volume.", "known_error": "They weren't checked against measurements. They leave out anharmonicity, expansion, the glass transition and the configurational entropy.", "heat_capacity_j_per_g_k": {"100 K": 0.132, "150 K": 0.199, "200 K": 0.251, "250 K": 0.29, "300 K": 0.319, "400 K": 0.355, "500 K": 0.376, "600 K": 0.388}, "vibrational_entropy_at_300_k_j_per_k_and_mole_of_atoms": 20.0, "zero_point_energy_mev_per_atom": 67.6}, "vibrations": {"method": "Our sums over the same harmonic r²SCAN+rVV10 modes and Allen–Feldman diffusivities of our DFT code, with the cells pooled. A participation ratio is 1 where all atoms share a mode's energy equally.", "known_error": "They weren't checked against measurements. In four cells of various glasses, VASP's wavenumbers agreed within about 5 cm⁻¹ (root mean square). So small a cell describes the lowest band poorly, and overstates a localised mode's participation ratio.", "columns": ["per cent of the modes", "their mean diffusivity in mm²/s", "per cent of the conductivity at 300 K", "their mean participation ratio at Γ", "per cent of the infrared intensity at Γ, by the Born charges of every cell"], "by_wavenumber_per_cm": {"0 to 50": [1.8, 0.866, 5.7, 0.18, 0.2], "50 to 100": [7.2, 0.5, 13.4, 0.23, 0.8], "100 to 150": [10.3, 0.407, 15.2, 0.26, 1.7], "150 to 200": [8.8, 0.371, 11.6, 0.33, 3.3], "200 to 250": [8.3, 0.318, 8.9, 0.36, 6.5], "250 to 300": [8.0, 0.297, 7.7, 0.37, 11.5], "300 to 350": [6.8, 0.296, 6.2, 0.35, 13.3], "350 to 400": [6.9, 0.32, 6.3, 0.35, 15.3], "400 to 450": [7.0, 0.322, 6.0, 0.33, 13.9], "450 to 500": [7.3, 0.313, 5.7, 0.33, 10.9], "500 to 550": [6.5, 0.302, 4.4, 0.31, 7.6], "550 to 600": [5.6, 0.274, 3.2, 0.29, 6.4], "600 to 650": [3.8, 0.249, 1.8, 0.25, 2.9], "650 to 700": [3.6, 0.282, 1.7, 0.27, 1.8], "700 to 750": [3.7, 0.272, 1.5, 0.24, 1.6], "750 to 800": [2.7, 0.164, 0.6, 0.15, 1.0], "800 to 850": [1.4, 0.086, 0.1, 0.07, 0.9], "850 to 900": [0.3, 0.043, 0.0, 0.03, 0.3]}}, "dielectric_response": {"method": "Perturbation theory in r²SCAN+rVV10 by our DFT code, on a shifted 2×2×2 mesh, with the ions' part from the harmonic modes at Γ. One soft mode can dominate that part in a cell, so these are medians over every cell.", "known_error": "These weren't themselves checked against measurements. In 356 oxide cells both constants were a median 2% above those of a method in VASP, whose static constant erred by about 25% against measured oxides. That one was 1.6 to 1.8 times too high for five of nine films with much La or Zr, and only 0.4 to 0.6 of the four highest measured constants, those of Nb₂O₅, SrTa₂O₆, LaLuO₃ and a bismuth borate.", "electronic_dielectric_constant": 5.42, "static_dielectric_constant": 27.2, "mean_born_charges_e": {"Hf": 4.96, "N": -3.29, "O": -2.67, "Zr": 5.11}}, "notes_on_the_results": {"remarks": ["2 of the 6 melts showed Bragg peaks at first, and ended amorphous only when cooled again, faster."]}, "run_times": ["r²SCAN+rVV10 relaxation, perturbation theory with a field and Allen–Feldman sums in our DFT code, 6 runs (100 atoms): 667 to 971 s each on 16 vCPUs (AMD EPYC, Intel Xeon)."]}